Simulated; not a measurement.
{"formula": "YCrO4", "space_group": "I4_122", "property": "orbital make-up of the electronic states", "method": {"name": "r²SCAN+U (U = 1 eV on Cr), with Löwdin's projections of the states", "program": "our DFT code", "known_error": "In our tests on eleven compounds of Cr to Ni, VASP's U, which acts on other orbitals than our DFT code's, gave the d states 1 to 9 points more of the valence edge, in one made the lowest empty state another band's, and moved the d states' centre up by up to 0.4 eV and the anion's p down by up to 0.6 in the five where those were compared, while another choice of orbitals often changes a share by 10 to 60% of itself."}, "notes": ["Our DFT code projects the states on free atoms' orbitals, made orthogonal by Löwdin's method, and our own script averages over energy, so counts and shares are approximate.", "A shell's centre is the mean energy of the middle 80% of its filled states, over all its element's atoms, and its marks are the means around their 10% and 90% points. Its count includes its share of the bonds, so a formally empty shell has one too.", "What a shell has below the lowest energy that is counted, as in the 2s bands of N, O and F, is left out, so its count can be short.", "Energies are from the valence-band top, and states are counted down to −12 eV. A shell may have gaps between its marks, so its centre is a mean and needn't be a level. Weight in a distant band can pull a mark far out, and the centre too.", "The U lowers the filled states of the shell that it acts on and raises the empty ones, so these figures depend on its size.", "The shares of the highest filled and the lowest empty state are means over any states that are degenerate with them. Those within 0.3 eV can differ, since a flatter band nearby can outweigh that state.", "The rest of the states lies in shells that aren't named, such as most elements' outer s, or in no orbital, as between the atoms. Most metals' empty p shells aren't projected on, so their neighbours' counts and shares take in part of that weight.", "The d shell of Y is wide enough to take in part of the neighbours' states, so its weight in the filled states can be too high.", "The remaining notes are on the crystal's structure and ground state.", "r²SCAN+U can choose the wrong magnetic order, or give one to a crystal that really has none.", "With a U, an order of the d orbitals can distort a crystal far more than it really does."], "caution": "The crystal's structure or ground state is in some doubt; see the notes after the results.", "values": {"filled_shells": {"Y 4d": {"electrons_per_atom": 1.1, "centre_eV": -4.61, "lower_mark_eV": -6.0, "upper_mark_eV": -2.7}, "Cr 3d": {"electrons_per_atom": 3.9, "centre_eV": -4.97, "lower_mark_eV": -6.1, "upper_mark_eV": -1.3}, "O 2p": {"electrons_per_atom": 4.8, "centre_eV": -4.06, "lower_mark_eV": -5.8, "upper_mark_eV": -2.4}}, "shares_within_0.3_eV_of_the_valence_band_top_percent": {"Cr 3d": 48, "O 2p": 44, "Y 4d": 3, "the rest": 5}, "shares_within_0.3_eV_of_the_conduction_band_bottom_percent": {"Cr 3d": 54, "O 2p": 36, "Y 4d": 5, "the rest": 4}, "shares_of_the_highest_filled_state_percent": {"O 2p": 49, "Cr 3d": 45, "Y 4d": 2, "the rest": 4}, "shares_of_the_lowest_empty_state_percent": {"Cr 3d": 57, "O 2p": 32, "Y 4d": 8, "the rest": 3}, "other_spins_edge_below_the_valence_band_top_eV": 2.08, "other_spins_edge_above_the_conduction_band_bottom_eV": 0.65, "top_and_bottom_have_opposite_spins": false}, "structure": {"cell": {"a": 7.114, "c": 6.245}, "sites": [["Y", "4a", 0, 0, 0], ["Cr", "4b", 0, 0, 0.5], ["O", "16g", 0.0049, 0.6828, 0.9237]], "relaxed_in": "r²SCAN+U (U = 1 eV on Cr)", "starting_structure": "a measured one from the Crystallography Open Database"}, "ground_state": {"method": "r²SCAN+U", "program": "our DFT code", "energy_above_hull_meV_per_atom": 0, "magnetic_order": "ferromagnetic"}, "notes_on_the_results": {"notes": ["The remaining notes are on the crystal's structure and ground state.", "The crystal's structure is within 0.1 Å of space group I4_1/amd.", "The crystal's relaxation began in space group I4_1/amd with 12 atoms in the primitive cell, and didn't keep that symmetry.", "The electrons with a U may settle in several states, and this is the lowest that a search found in this cell.", "In our tests on oxides of tetravalent or pentavalent Cr, so narrow a gap in r²SCAN with a U was typically a quarter of HSE06's. So it may be several times too narrow, though the only one that we could set against measurement was too wide."]}, "run_times": {"this_property": ["Our DFT code, r²SCAN+U single point with density of states (12 atoms, 6×6×6 k-mesh, 12×12×12 k-mesh for the density of states, spin-polarised): 23 s on 16 vCPUs (AMD EPYC)."]}}